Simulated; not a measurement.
{"formula": "Mg2Si2AsP3", "space_group": "C2", "property": "point defect", "of": {"defect": "interstitial H"}, "method": {"name": "HSE06 supercell at one k-point, with the atoms held where r²SCAN left them after a search in PBEsol, and corrected for its size", "program": "VASP 6.6.1, with our DFT code for the band gap and the permittivities, and pydefect 0.10.1 for the correction", "known_error": "Hydrogen's levels were 0.09 eV from measured ones on average in eight semiconductors."}, "notes": ["Charges from +1 to −1 were calculated, in a supercell of 48 atoms whose images lie 10.5 Å apart. There, at one mean-value k-point, away from Γ, VASP relaxed 13 defect structures with PBEsol, and then, with r²SCAN, the best at each charge that the defect held. A relaxation stops, often at its first step in the second functional, once it is predicted to gain under 4 meV more in the first or 8 meV in the second, and that gain is counted. One that runs out of steps may have up to 50 meV left. The size correction (after Kumagai and Oba) uses a static permittivity of 10.2 to 10.6 by axis.", "Only its likeliest places were calculated, so a lower one may have been missed. Only the nearest neighbours are listed, so longer bonds may be left out.", "The remaining notes are on the crystal's structure and ground state.", "The gap in r²SCAN is typically 20 to 30% too narrow, by our tests."], "structure": {"cell": {"a": 11.771, "b": 5.752, "c": 5.788, "beta": 118.86}, "sites": [["Mg", "4c", 0.129, 0, 0.8723], ["Si", "4c", 0.127, 0.512, 0.3821], ["As", "2a", 0, 0.2937, 0], ["P", "2b", 0, 0.7171, 0.5], ["P", "4c", 0.2502, 0.2594, 0.7063]], "relaxed_in": "r²SCAN", "starting_structure": "a calculated one from the Open Quantum Materials Database"}, "values": {"host_band_gap_eV": 1.93, "stable_charges": [1, -1], "transition_levels": [{"charges": "+1/-1", "above_valence_band_eV": 1.45, "below_conduction_band_eV": 0.48}]}, "ground_state": {"method": "r²SCAN", "program": "our DFT code", "energy_above_hull_meV_per_atom": 3, "magnetic_order": "none"}, "notes_on_the_results": {"notes": ["VASP then ran HSE06 on three of the defect's structures and on the perfect cell, with the atoms held. Those are the states that were stable in r²SCAN or might become so, and the hybrid hasn't tested any other charge. The valence-band top is the perfect cell's highest level, moved by r²SCAN's step from its k-point to the true top, and the gap of 1.9 eV is HSE06's by our DFT code.", "As the Fermi level rises through the gap, the defect's charge goes from +1 to −1. (+1/−1) lies 1.45 eV above the valence-band top and 0.48 eV below the conduction-band bottom. It takes more than one electron at once (negative U), and there the charge 0 lies 0.44 eV higher by a hydrogen-like estimate.", "Counting from the valence-band top, the study from r²SCAN's energies, in the same gap, has (+1/−1) at 1.39 eV.", "At a charge of +1, it has 1 P at 1.41 Å. At a charge of −1, it has 1 Si at 1.61 Å and 2 Mg at 2.24 Å."]}, "run_times": {"this_property": ["Our DFT code, r²SCAN single point (8 atoms, 60 k-points): 11 s on 4 vCPUs (AMD EPYC).", "Our DFT code, HSE06 single point with band energies (8 atoms, 60 k-points, bands at 4 k-points): 62 s on 16 vCPUs (AMD EPYC).", "Our DFT code, r²SCAN single point with band energies (8 atoms, 5×5×5 k-mesh, bands at 4 k-points): 10 s on 4 vCPUs (AMD EPYC).", "Our DFT code, r²SCAN DFPT Γ-point phonons, permittivity and Born charges with their ground state (8 atoms, 96 k-points, further k-points of its own for the field's response): 38 s on 16 vCPUs (AMD EPYC).", "pydefect, finite-size charge corrections, 15 runs: 2 to 3 s each on 4 vCPUs (AMD EPYC), summing to 33 s.", "Its runs, timed or not, include those on the perfect crystal, and the semilocal search for the defect's structures."]}}